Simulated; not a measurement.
{"formula": "Sr3Zn2Ga2", "space_group": "C2/m", "property": "relaxed structure and formation energy", "method": {"name": "r²SCAN", "program": "dft", "known_error": "On alloys and other crystals with few anions or none in our tests, it missed measured formation enthalpies by 0.05 eV per atom and volumes by 1.5% on average. Its competing phases and elements may have used any of our builds. Put on one zero, their energies agreed within 0.13 meV per atom in nine of ten, but about one magnetic run in fifty ended in another state."}, "notes": ["A learned potential took the relaxation's first steps, and DFT finished it. No distortion of lower symmetry was looked for, except any that an order of spins or orbitals brings, so the crystal may be unstable against one.", "The hull is built from a list of measured and predicted phases of these elements, in the same method. Most of those were relaxed by a learned potential and then loosely by DFT, which in a few left the potential's cell as it was.", "The states at the Fermi level are averaged over about 0.1 eV.", "A label such as Sr1 counts that element's sites, in the structure's order.", "The formation energy is relative to fcc Sr (ferromagnetic in r²SCAN, unlike the real metal; the moments lower that metal by about 8 meV per Sr atom), hcp Zn and α-Ga.", "Our list of phases has no other structure of this formula, so none was compared."], "values": {"formation_energy_eV_per_atom": -0.352, "energy_above_hull_meV_per_atom": 40, "cohesive_energy_eV_per_atom": 2.35, "band_gap_eV": 0.0, "states_at_fermi_level_per_eV_per_atom": 0.65, "unenhanced_sommerfeld_coefficient_mJ_per_K2_per_mol_of_atoms": 1.53, "density_g_per_cm3": 4.36, "volume_Å3_per_atom": 28.98, "magnetic_order": "none", "dimensions_of_bonding": 3, "is_polar": false, "nearest_neighbours_Å": {"Ga–Ga": 2.58, "Zn–Ga": 2.6, "Sr–Zn": 3.24, "Sr–Ga": 3.26}, "neighbours": {"Sr1": "6 Ga (2 at 3.37 and 4 at 3.42 Å), 4 Zn at 3.68 Å and 4 Sr at 4.26 Å", "Sr2": "5 Zn (2 at 3.24, 2 at 3.41 and 1 at 3.50 Å), 3 Ga (2 at 3.26 and 1 at 3.31 Å) and 5 Sr (2 at 3.97, 1 at 4.20 and 2 at 4.26 Å)", "Zn": "1 Ga at 2.60 Å, 1 Zn at 2.68 Å (Ga–Zn–Zn 119°) and 7 Sr at 3.24 to 3.68 Å", "Ga": "2 Ga at 2.58 Å, 1 Zn at 2.60 Å and 6 Sr at 3.26 to 3.42 Å"}, "lowest_mixture_of_other_formulas": [{"formula": "Sr8Ga7", "space_group": "P2_13", "share_of_atoms": 0.476, "formation_energy_eV_per_atom": -0.481, "structure_is_from": "the Materials Project"}, {"formula": "Sr2Zn3Ga", "space_group": "Cm", "share_of_atoms": 0.381, "formation_energy_eV_per_atom": -0.337, "structure_is_by_analogy": true}, {"formula": "SrZn2", "space_group": "Imma", "share_of_atoms": 0.143, "formation_energy_eV_per_atom": -0.246, "structure_is_from": "the Materials Project"}], "energy_above_that_mixture_meV_per_atom": 40}, "structure": {"cell": {"a": 11.753, "b": 4.417, "c": 8.559, "beta": 114.07}, "sites": [["Sr", "2a", 0, 0, 0], ["Sr", "4i", 0.193, 0, 0.6469], ["Zn", "4i", 0.4923, 0, 0.6519], ["Ga", "4i", 0.3034, 0, 0.0702]], "relaxed_in": "r²SCAN", "before_relaxation": {"source": "a calculated one from the Alexandria database", "space_group": "C2/m", "cell": {"a": 11.818, "b": 4.464, "c": 8.539, "beta": 113.25}, "sites": [["Sr", "2a", 0, 0, 0], ["Sr", "4i", 0.1907, 0, 0.6456], ["Zn", "4i", 0.4879, 0, 0.6536], ["Ga", "4i", 0.3047, 0, 0.0698]]}}, "notes_on_the_results": {"notes": ["No moments survive from a start with parallel spins."]}, "run_times": {"relaxation_and_ground_state": ["The learned potential PET-MAD, first guess at the structure, which DFT may not use (7 atoms): 13 s on 4 vCPUs (AMD EPYC).", "r²SCAN single point, 3 runs (7 atoms): from 11 s (189 k-points, light settings) to 24 s (54 k-points, spin-polarised) on 4 vCPUs (AMD EPYC), summing to 55 s.", "r²SCAN single point (7 atoms, 480 k-points): 12 s on 16 vCPUs (Intel Xeon).", "r²SCAN relaxation (7 atoms, 240 k-points, 5 steps): 14 s on 16 vCPUs (AMD EPYC).", "r²SCAN single point with band energies (7 atoms, 240 k-points, bands at 264 k-points): 14 s on 16 vCPUs (AMD EPYC).", "Together these used 15 vCPU-minutes."]}}